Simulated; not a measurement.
{"formula": "VO2", "space_group": "Pnma", "property": "Bader charges", "method": {"name": "r²SCAN+U (U = 1 eV on V), with Bader's analysis of the density", "program": "our DFT code", "known_error": "In our tests on over 100 crystals, our DFT code's and VASP's mean charges of an element differed by 0.01 e in the median, and by about 0.3 e at most, in perchlorates, where our DFT code's match a calculation with all the electrons."}, "notes": ["Sites are numbered by element in the order of the structure's list, and are given only where an element's atoms differ by 0.05 e or more.", "A Bader charge is not an oxidation state: in a salt it's usually smaller, and in an alloy it also counts how the atoms share the space.", "Our own script averages the atoms' charges, and gives any maximum of the density on a bond between two like atoms of a non-metal or metalloid to those atoms.", "The remaining notes are on the crystal's structure and ground state.", "A crystal with this formula and space group has been made, but this one began from another, predicted structure, and needn't have the same arrangement of atoms.", "r²SCAN+U can choose the wrong magnetic order, or give one to a crystal that really has none.", "A U can give moments to a compound with one d electron that really has none, as it does the metal SrVO₃, and VO₂, whose ions really pair."], "caution": "The crystal's structure or ground state is in some doubt; see the notes after the results.", "structure": {"cell": {"a": 5.634, "b": 3.65, "c": 8.867}, "sites": [["V", "4c", -0.0284, 0.25, 0.1321], ["O", "4c", 0.203, 0.25, 0.2884], ["O", "4c", 0.4481, 0.25, 0.5818]], "relaxed_in": "r²SCAN+U (U = 1 eV on V)", "starting_structure": "a calculated one from the Alexandria database"}, "values": {"mean_charges_e": {"V": 2.18, "O": -1.09}, "charges_of_unlike_sites_e": {"O1": -1.02, "O2": -1.16}, "mean_basin_volumes_Å3": {"V": 8.0, "O": 16.5}}, "ground_state": {"method": "r²SCAN+U", "program": "our DFT code", "energy_above_hull_meV_per_atom": 29, "magnetic_order": "ferromagnetic"}, "notes_on_the_results": {"notes": ["The basins leave out 10% of the cell, where the density is under 0.001 electrons per bohr³.", "The remaining notes are on the crystal's structure and ground state.", "The crystal's relaxation moved far from the starting structure.", "The crystal lies 29 meV per atom above another structure of this formula, one from our own calculations in space group P2_1/c.", "Another structure of this formula, a measured one (COD 3000344) in space group P2_1/c, lies 20 meV per atom below the crystal.", "The gap depends on the magnetic order: on the k-points of the final runs in r²SCAN+U, an order with opposed spins at +13.6 meV per V has a gap about 0.5 eV wider than the given order's."]}, "run_times": {"this_property": ["Our DFT code, r²SCAN+U single point with Bader charges (12 atoms, 256 k-points, spin-polarised): 15 s on 16 vCPUs (AMD EPYC)."]}}